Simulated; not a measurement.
{"formula": "SrCaSn2O6", "space_group": "Pmn2_1", "property": "Seebeck coefficient against doping and temperature", "of": {"carriers": "holes"}, "method": {"name": "Boltzmann equation at a constant relaxation time, on HSE06's bands with spin–orbit coupling", "program": "The DFT code and BoltzTraP2 26.3.1", "known_error": "In our only tests with gaps over 1 eV in r²SCAN, on three oxides and TiCoSb, whose gaps reach 2.2 eV, it fell short of all 14 measured coefficients, typically by a third. Our tests had bands that were fitted to HSE06's levels at fewer k-points."}, "notes": ["Each mass is that of one parabolic band with as many holes and the same conductivity or Seebeck coefficient.", "The values without an axis are for grains of all orientations side by side.", "While one sign of carrier conducts, the coefficient depends on how the relaxation time changes with energy, and not on its length. The second set of values has scattering in proportion to the density of states, which in doped crystals missed measurements by more, nearly always falling short, and sometimes had the wrong sign.", "Doping only moves the Fermi level in the static crystal's bands, which is crude at 10²¹ per cm³. Phonon drag and polarons are left out, and whether the crystal can be so doped or so heated isn't calculated.", "The remaining notes are on the crystal's structure and ground state.", "The gap in r²SCAN is typically 20 to 30% too narrow, by our tests."], "caution": "Some of these results are doubtful; see the notes after them.", "structure": {"cell": {"a": 7.989, "b": 5.718, "c": 5.622}, "sites": [["Sr", "2a", 0, 0.218, 0], ["Ca", "2a", 0, 0.698, 0.4785], ["Sn", "4b", 0.2493, 0.7526, 0.9925], ["O", "2a", 0, 0.2821, 0.5675], ["O", "2a", 0, 0.7719, 0.8938], ["O", "4b", 0.2009, 0.9524, 0.2926], ["O", "4b", 0.2068, 0.4676, 0.2087]], "relaxed_in": "r²SCAN", "starting_structure": "a calculated one from the Open Quantum Materials Database"}, "values": {"net_doping_per_cm3": [1e+18, 1e+19, 1e+20, 1e+21], "seebeck_coefficient_microvolt_per_K": {"300 K": [694, 496, 301, 132], "600 K": [786, 588, 390, 198], "900 K": [838, 639, 441, 246]}, "seebeck_coefficient_with_scattering_by_density_of_states_microvolt_per_K": {"300 K": [628, 430, 234, 63], "600 K": [718, 519, 322, 131], "900 K": [774, 576, 378, 183]}, "seebeck_coefficient_by_axis_microvolt_per_K": {"a": {"300 K": [679, 481, 286, 114], "600 K": [774, 576, 379, 190], "900 K": [842, 644, 446, 254]}, "b": {"300 K": [703, 505, 311, 144], "600 K": [794, 595, 398, 205], "900 K": [842, 643, 445, 249]}, "c": {"300 K": [698, 500, 305, 135], "600 K": [787, 589, 391, 199], "900 K": [832, 634, 435, 239]}}, "conductivity_over_relaxation_time_1e18_per_ohm_m_s": {"300 K": [0.0094, 0.094, 0.93, 8.3], "600 K": [0.0064, 0.063, 0.63, 5.7], "900 K": [0.0043, 0.043, 0.42, 3.9]}, "conductivity_over_relaxation_time_by_axis_1e18_per_ohm_m_s": {"a": {"300 K": [0.0082, 0.082, 0.8, 6.5], "600 K": [0.0049, 0.049, 0.48, 4.1], "900 K": [0.0032, 0.032, 0.32, 2.9]}, "b": {"300 K": [0.0085, 0.085, 0.85, 8.1], "600 K": [0.0063, 0.063, 0.62, 5.7], "900 K": [0.0043, 0.043, 0.43, 4.0]}, "c": {"300 K": [0.011, 0.11, 1.1, 10], "600 K": [0.0079, 0.079, 0.78, 7.1], "900 K": [0.0053, 0.053, 0.52, 4.8]}}, "fermi_level_below_the_valence_band_top_eV": {"300 K": [-0.14, -0.08, -0.02, 0.06], "600 K": [-0.36, -0.24, -0.12, 0.01], "900 K": [-0.6, -0.42, -0.24, -0.06]}, "conductivity_mass_in_electron_masses": {"300 K": [3.0, 3.0, 3.0, 3.4], "600 K": [4.4, 4.4, 4.5, 5.0], "900 K": [6.6, 6.6, 6.6, 7.2]}, "seebeck_mass_in_electron_masses": {"300 K": [4.7, 4.7, 4.8, 5.1], "600 K": [4.8, 4.8, 4.8, 4.7], "900 K": [4.8, 4.8, 4.8, 4.7]}, "highest_power_factor_over_relaxation_time_1e10_W_per_m_K2_s": {"300 K": 15, "600 K": 22, "900 K": 24}, "doping_at_that_power_factor_per_cm3": {"300 K": 9e+20, "600 K": 1e+21, "900 K": 1e+21}, "seebeck_coefficient_at_that_power_factor_microvolt_per_K": {"300 K": 142, "600 K": 198, "900 K": 246}, "gap_of_these_bands_eV": 3.83}, "ground_state": {"method": "r²SCAN", "program": "dft", "energy_above_hull_meV_per_atom": 10, "magnetic_order": "none"}, "notes_on_the_results": {"notes": ["HSE06's levels were calculated at every k-point. A rough fit to them, from r²SCAN's bands, served only to choose the first of those k-points.", "The bands have a gap of 3.83 eV, against a gap of 2.92 eV in r²SCAN with spin–orbit coupling.", "Within 0.3 eV of their top, the valence bands have maxima at the zone-boundary point k = (0, 0.5, 0.5) (one valley, shared by 2 bands), at Γ (one valley, 0.07 eV lower), at the zone-boundary point k = (0.5, 0, 0) (one valley, 0.13 eV lower), at a point near k = (0, 0, 0.21) (2 valleys, in one spin–orbit branch, 0.15 eV lower) and further off at other points. Here k is in the reciprocal axes of the conventional cell. Valleys with a barrier of under 15 meV between them count as one. Where the coupling parts the spins, a valley that is named for a point may lie beside it. Where two bands cross, the interpolation can make the crossing look like a valley.", "The sums count the calculated bands' states within 1.2 eV of the band edges, with BoltzTraP2's limit on the Fermi function's argument (fd._FD_XMAX) set to 60. For the second set, our script finds the mean squared velocity at each energy in bins of 0.005 meV, on up to eight randomly shifted k-meshes.", "BoltzTraP2 interpolated the bands from 122 k-points that symmetry leaves distinct, and misses further points near the edges by about 2 meV. As a check, the sums were repeated with those further points in the interpolation, with other random shifts. That changes the given tables of Seebeck coefficients and conductivities by 1% or less, with a coefficient's size taken as at least 86 μV/K and at most 500.", "The highest power factor is sought among the dopings of 10¹⁷ to 10²¹ per cm³ that give the coefficient the carriers' own sign, and leave the Fermi level within 0.5 eV of the gap. At 600 and 900 K it is still rising at one of those limits."]}, "run_times": {"this_property": ["r²SCAN+SOC single point with band energies, 4 runs (20 atoms, 36 k-points): from 18 s (bands at 8 k-points) to 63 s (bands at 86 k-points) on 16 vCPUs (AMD EPYC), summing to 2.3 min.", "Gaussian-process model of a hybrid's correction to the bands, 4 runs: 1 to 3 s each on 4 vCPUs (Intel Xeon), summing to 8 s.", "HSE06+SOC single point with band energies, 6 runs (20 atoms, 3×3×3 k-mesh, light settings): from 80 s to 92 s (both of those: bands at 6 k-points) on 32 vCPUs (AMD EPYC), summing to 8.6 min.", "HSE06+SOC single point with band energies, 5 runs (20 atoms, 3×3×3 k-mesh, light settings): from 3.7 min (bands at 7 k-points) to 14 min (bands at 38 k-points) on 32 vCPUs (Intel Xeon), summing to 40 min.", "BoltzTraP2, band interpolation and Boltzmann transport, 2 runs (20 atoms, 38 bands): 71 s (158 irreducible k-points) and 79 s (122 irreducible k-points) on 4 vCPUs (Intel Xeon).", "BoltzTraP2, band interpolation and search for valleys (20 atoms, 38 bands, 122 irreducible k-points): 4 s on 4 vCPUs (Intel Xeon).", "Together these used 27 vCPU-hours."]}}